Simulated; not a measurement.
{"formula": "SrCaTeSe", "space_group": "R3m", "property": "lattice thermal conductivity", "of": {"temperature_K": 300}, "method": {"name": "the phonons' Boltzmann equation with three-phonon, four-phonon and isotope scattering, and wave-like tunnelling between branches, on forces from r²SCAN+rVV10", "program": "The DFT code, phono3py 4.13 and FourPhonon 1.3, with our own scripts for the force constants", "known_error": "In our test of r²SCAN near 300 K on 44 crystals that are bonded in three dimensions, it lay typically 13% above single crystals' measured values and 50% above polycrystals', and one in ten was off by a factor of 2."}, "notes": ["Sr and Ca are ordered here on sites with like surroundings, over which a real sample may mix them at random. The conductivity is the ordered model's. Scattering by disorder is left out, so the disordered alloy's may be several times lower, above all where it mixes unlike masses.", "The conductivity is a mean over directions, for the perfect lattice as it is at 0 K, whether or not that survives to this temperature.", "The force constants were fitted to the forces in 150 randomly displaced supercells, with Born charges found by perturbation theory with r²SCAN.", "The strongest bonds set the cubic forces' share, which says little of a loosely held atom.", "The carriers' medians are weighted by the heat that each mode carries, and that of the free path needn't be the product of the other two. These medians follow whichever modes still carry the heat, so more scattering can raise them.", "Branches are counted from the lowest at each wavevector.", "The phonons' mesh has 3,249 wavevectors, and a listed mode's share of the heat is that of all its equivalent wavevectors together. The modes nearest Γ also stand for the longer waves that the mesh misses, so their shares, and those of the lowest frequencies, depend on the mesh.", "Tunnelling between branches is in the conductivity, and is left out of the shares of the heat and of the medians.", "The grains' walls are taken to scatter every phonon. The values by axis within one grain include tunnelling.", "Wavevectors q are in the reciprocal axes of the conventional cell.", "The values leave out spin–orbit coupling.", "The remaining notes are on the crystal's structure and ground state.", "The gap in r²SCAN+rVV10 is typically 20 to 30% too narrow, by our tests.", "With spin–orbit coupling a gap in r²SCAN+rVV10 is usually too narrow, so it needn't be nearer the real one than the gap without."], "values": {"conductivity_W_per_m_K": 5.6, "conductivity_by_axis_W_per_m_K": {"a": 5.4, "b": 5.4, "c": 6.0}, "isotopically_pure_conductivity_W_per_m_K": 5.8, "conductivity_in_100_nm_grains_W_per_m_K": 3.9, "conductivity_by_axis_within_one_100_nm_grain_W_per_m_K": {"a": 3.8, "b": 3.8, "c": 4.0}, "frequency_below_which_heat_is_carried_in_100_nm_grains_cm-1": {"50%": 67, "90%": 116}, "percent_of_heat_by_the_lowest_three_branches_in_100_nm_grains": 67, "lattice_thermal_diffusivity_mm2_per_s": 4.3, "isochoric_heat_capacity_MJ_per_m3_K": 1.29, "heat_carriers": {"median_free_path_nm": 26, "median_speed_km_per_s": 2.0, "median_lifetime_ps": 13, "percent_of_heat_capacity_that_carries_half_the_heat": 4.5}, "frequency_below_which_heat_is_carried_cm-1": {"50%": 58, "90%": 112}, "percent_of_heat_by_frequency_cm-1": {"0 to 20": 9, "20 to 40": 18, "40 to 60": 24, "60 to 80": 21, "80 to 100": 11, "100 to 120": 11, "120 to 140": 3, "over 140": 4}, "percent_of_heat_by_branch": {"1": 34, "2": 22, "3": 19, "4": 8, "5": 8, "6": 4, "7 to 12": 6}, "modes_that_carry_the_most_heat": [{"branch": 1, "at": "q = (1/19, 1/19, 0)", "equivalent_wavevectors": 6, "frequency_cm-1": 17, "speed_km_per_s": 2.2, "lifetime_ps": 370, "percent_of_heat": 2.6}, {"branch": 1, "at": "q = (1/19, 1/19, 2/3)", "equivalent_wavevectors": 12, "frequency_cm-1": 28, "speed_km_per_s": 2.0, "lifetime_ps": 190, "percent_of_heat": 2.0}, {"branch": 1, "at": "q = (0, 1/19, 1/3)", "equivalent_wavevectors": 6, "frequency_cm-1": 15, "speed_km_per_s": 2.3, "lifetime_ps": 170, "percent_of_heat": 1.6}, {"branch": 3, "at": "q = (0, 0, 1/3)", "equivalent_wavevectors": 2, "frequency_cm-1": 21, "speed_km_per_s": 4.0, "lifetime_ps": 110, "percent_of_heat": 1.5}, {"branch": 1, "at": "q = (1/19, 0, 1/3)", "equivalent_wavevectors": 6, "frequency_cm-1": 15, "speed_km_per_s": 2.2, "lifetime_ps": 150, "percent_of_heat": 1.4}, {"branch": 2, "at": "q = (2/19, 0, 1/3)", "equivalent_wavevectors": 6, "frequency_cm-1": 22, "speed_km_per_s": 2.1, "lifetime_ps": 180, "percent_of_heat": 1.1}, {"branch": 2, "at": "q = (1/19, 0, 1/3)", "equivalent_wavevectors": 6, "frequency_cm-1": 15, "speed_km_per_s": 2.4, "lifetime_ps": 100, "percent_of_heat": 1.1}, {"branch": 3, "at": "q = (1/19, 0, 0)", "equivalent_wavevectors": 6, "frequency_cm-1": 19, "speed_km_per_s": 4.4, "lifetime_ps": 27, "percent_of_heat": 1.0}], "heat_capacity_weighted_anharmonic_linewidth_percent_of_frequency": 1.1, "cubic_forces_at_classical_thermal_displacements_percent_of_harmonic": 19, "four_phonon_percent_of_heat_carrying_phonons_scattering": 10, "tunnelling_percent_of_conductivity": 1}, "structure": {"cell": {"a": 4.442, "c": 21.86}, "sites": [["Sr", "3a", 0, 0, 0], ["Ca", "3a", 0, 0, 0.4895], ["Te", "3a", 0, 0, 0.2401], ["Se", "3a", 0, 0, 0.7486]], "relaxed_in": "r²SCAN+rVV10", "starting_structure": "a calculated one from the Alexandria database"}, "ground_state": {"method": "r²SCAN+rVV10", "program": "dft", "energy_above_hull_meV_per_atom": 42, "magnetic_order": "none"}, "notes_on_the_results": {"notes": ["The conductivity would be 13% higher without four-phonon scattering, and 2% lower in the relaxation-time approximation.", "Our own correction for the longest sound waves, which phono3py's mesh samples poorly, gives 5% of the conductivity.", "By the fitted force constants, the lowest optical mode at Γ is 101 cm⁻¹, moving the atoms mostly perpendicular to c, with 52% of its kinetic energy on Te, 33% on Se and 14% on Sr; and the lowest mode of the waves that double the cell, at q = (0, 0, 3/2), is 56 cm⁻¹, moving the atoms mostly perpendicular to c, with 56% of its kinetic energy on Te and 36% on Sr. A mode can be low because its atoms are heavy, so these shares needn't show which atom is held most loosely.", "A separate calculation of its harmonic spectrum, by frozen waves, found no imaginary mode at its own wavevectors."]}, "run_times": {"this_property": ["Drawing of randomly displaced supercells: 1 s on 4 vCPUs (AMD EPYC).", "r²SCAN+rVV10 single point, 98 runs: from 6 s (24 atoms, 12 k-points) to 22 s (32 atoms, 18 k-points) on 16 vCPUs (AMD EPYC), summing to 18 min.", "r²SCAN+rVV10 single point, 56 runs: from 9 s (16 atoms, 2×2×2 k-mesh) to 24 s (24 atoms, 2×2×2 k-mesh) on 4 vCPUs (AMD EPYC), summing to 16 min.", "r²SCAN DFPT permittivity and Born charges with their ground state (4 atoms, 108 k-points, further k-points of its own for the field's response): 37 s on 4 vCPUs (AMD EPYC).", "phono3py and FourPhonon, phonon Boltzmann transport with three-phonon scattering and randomly sampled four-phonon processes, after a fit of force constants to given forces (4 atoms, 3,249 three-phonon q-points): 2.3 min on 16 vCPUs (AMD EPYC).", "Together these used 6.5 vCPU-hours."]}}